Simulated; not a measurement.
{"formula": "La6Zn5Al", "space_group": "Cmmm", "property": "plasma frequency and Fermi velocity", "method": {"name": "r²SCAN", "program": "The DFT code and BoltzTraP2 26.3.1", "known_error": "In our tests on 28 metals, its plasma frequencies missed the measured ones by 13% in the median and were mostly too high, most of all in the magnets Fe and FeSn, at 1.7 and 2.6 times the measured."}, "notes": ["BoltzTraP2 interpolated the bands from 1881 irreducible k-points. The sums over the Fermi surface are at 300 K, without spin–orbit coupling. The plasma frequency is Drude's, unscreened. All electrons are taken to have one mean free path λ, which isn't calculated. Correlations that make electrons heavier are left out."], "structure": {"cell": {"a": 5.316, "b": 15.953, "c": 7.553}, "sites": [["La", "4k", 0, 0, 0.249], ["La", "8n", 0, 0.3324, 0.252], ["Zn", "2b", 0.5, 0, 0], ["Zn", "4i", 0, 0.1661, 0], ["Zn", "4j", 0, 0.164, 0.5], ["Al", "2c", 0.5, 0, 0.5]], "relaxed_in": "r²SCAN", "starting_structure": "a calculated one from the Alexandria database"}, "values": {"plasma_frequency_eV": 3.37, "rms_fermi_velocity_1e5_m_per_s": 3.37, "resistivity_times_mean_free_path_1e-16_ohm_m2": 16.5, "lowest_plasma_frequency_eV": 3.34, "highest_plasma_frequency_eV": 3.4, "resistivity_times_mean_free_path_along_best_axis_1e-16_ohm_m2": 15.6, "resistivity_times_mean_free_path_along_worst_axis_1e-16_ohm_m2": 17.3}, "ground_state": {"method": "r²SCAN", "program": "dft", "energy_above_hull_meV_per_atom": 16, "magnetic_order": "none"}, "notes_on_the_results": {"notes": ["The plasma frequency is 3.40 eV along a, 3.37 along c and 3.34 along b, with a root mean square of 3.37. On their own k-mesh, these sums have 1.02 states per eV and atom at the Fermi level.", "The resistivity times λ is 15.6 × 10⁻¹⁶ Ω m² along a, 16.5 along b and 17.3 along c, with a harmonic mean of 16.5."]}, "run_times": {"this_property": ["r²SCAN single point with band energies, 9 runs (12 atoms, 144 k-points): from 12 s (bands at 50 k-points) to 99 s (bands at 1,881 k-points) on 16 vCPUs (AMD EPYC), summing to 5.3 min.", "BoltzTraP2, band interpolation and Boltzmann transport, 5 runs (12 atoms): from 3 s (8 bands, 50 irreducible k-points) to 24 s (9 bands, 1,881 irreducible k-points) on 4 vCPUs (AMD EPYC), summing to 40 s.", "Together these used 87 vCPU-minutes."]}}